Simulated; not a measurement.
{"material": "amorphous SiO₂/largely crystalline HfO₂ with an oxide layer of Sr, at 10.9×10¹⁴ cations/cm²", "family": "thinner and thicker dipole layers between amorphous silica and largely crystalline hafnia", "design": {"dopant": "Sr", "codopant": null, "share": 50, "cations": 12}, "added_cations_1e14_per_cm2": {"Sr": 10.88}, "method": "Learned potentials made this structure. NEP89 quenched the two films, and PET-MAD relaxed them, and then, with every mass set to 25 u, melted the middle of the stack at 5000 K, held it at 3200 K for 4.5 ps, cooled it to 1400 K in 9 ps and then to 100 K, and relaxed it. r²SCAN at 500 eV (PAW, Γ point, dipole correction) then relaxed it for up to 12 steps, towards 0.12 eV/Å. Atoms tagged 0 stayed where the potentials put them, and those tagged 2 moved as one body. The undoped stacks' and crystalline oxides' values were calculated beforehand in the DFT code, with the same PAW files. A threshold shift is the vacuum step of a blank, which is the same stack with a layer of HfO₂, less this stack's. The blank's layer has as many cations as this one. What HSE06 adds to the blank is taken from a blank with eight. No cell was tested for whether bonds still join the silica to the hafnia.", "check_against_measurements": "At this dose the method failed its check. With La, Al and Y, mean shifts from the blank were 0.37 V off, where predicting no shift gives 0.29, though the three came out in the measured order. From the stack with no layer, which wasn't the check's zero, they were 0.20 V off. The measured values were interpolated or scaled from other doses, and the other elements and quantities are unchecked at this one. Measured with Sr alone, in other stacks: the most negative of five caps of unknown dose (Kirsch et al., Applied Physics Letters, 2008), whose shifts were 0.25 to 0.6 V in size (Sivasubramani et al., VLSI Symposium 2007).", "limits": "There is no silicon channel, gate metal or fixed charge, and the layer was put at the interface by hand. The potentials have no explicit long-range electrostatics. PET-MAD's energies favour large dipoles more than r²SCAN's do, so it probably exaggerates differences between layers. The slab's free faces can set its gap. The melt's height is fixed by an assumed volume for each oxide, which the added thickness mostly repeats.", "note": "This is one small glass. Its step scatters from glass to glass by 0.6 to 1.2 V, depending on the layer, so only the mean of many is a prediction. A state's shares are as the DFT code divides it among the atoms, and another division would give other shares.", "zero_of_the_shifts": "The blank only adds HfO₂ to HfO₂, which should shift nothing, yet its vacuum step lies 0.41 ± 0.05 V from that of the stack with no layer, for an unknown cause. So the zero of these shifts is unsure by about that much, and those from the blank were mostly more negative than the measured ones.", "threshold_shift_of_all_cells_V": {"mean": -1.608, "standard_error": 0.092, "cells": 128, "mean_from_the_stack_with_no_layer": -1.198}, "r2SCAN": {"vacuum_step_hafnia_less_silica_eV": -0.352, "slab_gap_eV": 3.662, "highest_filled_state_shares": {"O": 0.91, "Si": 0.0, "Hf": 0.01, "Sr": 0.08}, "lowest_empty_state_shares": {"O": 0.63, "Si": 0.08, "Hf": 0.05, "Sr": 0.25}, "threshold_shift_V": -1.392, "largest_force_left_eV_per_angstrom": 0.113, "dopants": {"Sr": {"effective_coordination_number": 5.28, "oxygen_bond_angstrom": 2.523, "share_of_its_oxygens_on_Si": 0.39, "share_of_its_oxygens_on_Hf": 0.61}}, "Si_O_Si_bridges": 42, "oxygens_on_one_Si": 12, "O_O_bonds": 0}, "structure_from_the_learned_potentials": {"cell_angstrom": [10.5, 10.5, 30.0], "elements": "O O O O Si O O Si Si Si O O Si O O O O Si Si O O O O O Si Si O Si O O O O O Si Si Si O Si Si Si Si O O O O O O Si O O O O O O O O O O Si Si Si O O Si O O Si O O O Si O O O O O Hf O O Hf O O O O Hf O O O O O O O Hf O Hf O Hf O O Hf O O Hf Hf Hf Hf O Hf Hf O O Hf O O Hf O O O O O O Hf Hf O Hf O O O O O Hf Hf Hf O O Hf O Hf O O Hf O O O Sr O Sr Sr Sr Sr O O O O O Sr O Sr O Sr O Sr O Sr O O Sr Sr", "tags": "101101000001100010010001011001010111111110001101100101011110111010010001211112222122122111112211122211121112211212122121211121121212222212211222111111111111111111111111", "positions_angstrom": [[2.519, 8.042, 9.122], [8.428, 9.501, 7.161], [1.2, 2.71, 9.357], [2.276, 6.042, 12.882], [6.46, 1.243, 5.684], [8.508, 7.899, 13.199], [7.334, 5.438, 5.401], [0.918, 10.482, 6.199], [5.293, 10.36, 7.929], [8.407, 6.592, 5.86], [3.147, 2.494, 5.768], [9.75, 5.83, 14.365], [6.834, 9.809, 10.253], [2.041, 4.934, 5.738], [6.105, 4.55, 7.651], [6.341, 0.931, 7.277], [5.523, 10.414, 9.509], [0.314, 2.493, 8.011], [7.405, 8.448, 7.856], [1.499, 10.428, 9.822], [0.814, 1.424, 6.921], [8.409, 8.034, 5.029], [5.873, 8.886, 7.468], [4.795, 5.314, 9.738], [0.693, 5.272, 6.605], [2.087, 0.013, 11.359], [5.596, 1.478, 11.805], [3.574, 0.929, 5.813], [9.287, 2.164, 8.404], [5.104, 2.766, 9.582], [3.861, 0.274, 7.288], [10.116, 1.021, 14.567], [2.281, 0.068, 5.301], [1.275, 9.134, 8.931], [4.958, 0.026, 12.214], [1.139, 5.538, 11.913], [7.798, 5.371, 12.699], [1.319, 6.866, 9.24], [8.691, 1.857, 9.928], [9.019, 6.395, 13.032], [8.664, 0.982, 15.281], [7.872, 6.982, 7.352], [10.147, 10.115, 5.25], [5.003, 0.852, 5.014], [6.221, 9.492, 11.732], [0.172, 8.033, 9.485], [0.218, 3.897, 7.27], [5.968, 2.834, 10.952], [2.012, 1.616, 11.657], [9.927, 5.966, 5.834], [1.153, 6.205, 7.833], [4.667, 10.435, 13.757], [7.592, 0.254, 5.024], [8.896, 0.231, 16.756], [3.555, 4.084, 7.778], [7.524, 2.84, 10.432], [5.404, 6.548, 12.96], [5.751, 3.942, 12.103], [0.917, 2.589, 10.957], [6.264, 4.364, 6.019], [6.245, 5.181, 13.127], [8.099, 0.34, 10.257], [1.72, 5.862, 10.386], [4.898, 4.13, 8.692], [10.178, 6.238, 11.882], [6.743, 2.852, 5.57], [3.355, 4.049, 6.152], [0.922, 3.921, 11.826], [0.94, 9.397, 7.403], [4.732, 4.597, 5.464], [8.635, 9.6, 5.552], [7.401, 8.509, 9.491], [4.576, 9.552, 23.17], [9.825, 9.29, 19.767], [4.99, 1.923, 16.55], [10.083, 4.888, 17.192], [9.925, 6.941, 20.011], [7.345, 0.805, 24.93], [2.047, 9.55, 22.964], [0.805, 2.552, 24.552], [7.345, 7.808, 24.942], [8.13, 6.272, 19.276], [7.345, 4.301, 24.936], [4.902, 4.306, 24.978], [10.24, 6.67, 16.039], [4.902, 7.8, 24.981], [4.581, 2.554, 23.165], [8.529, 7.731, 21.395], [8.567, 0.836, 21.317], [3.725, 2.297, 19.338], [3.103, 4.272, 21.313], [3.652, 10.044, 11.356], [6.05, 2.553, 24.559], [9.824, 9.551, 23.173], [4.356, 9.556, 20.397], [0.125, 7.384, 18.21], [9.506, 2.532, 20.535], [4.903, 0.804, 24.981], [7.296, 6.061, 22.981], [6.049, 9.552, 24.562], [0.238, 8.67, 15.996], [3.564, 7.81, 21.356], [9.324, 8.969, 17.617], [0.8, 6.053, 24.555], [2.285, 2.416, 20.748], [0.954, 9.687, 21.012], [0.71, 5.411, 19.985], [3.462, 7.802, 23.45], [6.045, 6.053, 24.562], [0.896, 7.645, 21.222], [4.643, 9.51, 18.482], [8.709, 7.804, 23.463], [1.72, 6.302, 16.355], [7.295, 9.554, 22.977], [6.922, 6.206, 20.861], [4.579, 6.054, 23.162], [10.157, 4.306, 24.983], [8.685, 4.197, 21.329], [2.098, 7.806, 24.928], [2.317, 3.64, 16.972], [9.825, 6.056, 23.169], [2.429, 6.214, 20.824], [7.678, 9.551, 20.661], [3.465, 0.802, 21.394], [3.465, 4.304, 23.447], [2.939, 6.277, 18.882], [6.056, 0.258, 20.448], [2.052, 2.555, 22.964], [6.062, 8.033, 20.561], [2.098, 4.299, 24.921], [1.471, 5.137, 17.993], [3.467, 0.803, 23.447], [8.713, 4.304, 23.462], [10.158, 0.804, 24.981], [9.828, 2.556, 23.169], [0.804, 9.55, 24.554], [2.33, 9.613, 19.716], [8.715, 0.804, 23.459], [2.098, 0.8, 24.918], [0.647, 1.184, 21.136], [3.3, 1.998, 17.448], [2.049, 6.059, 22.968], [10.156, 7.801, 24.986], [7.3, 2.558, 22.975], [6.326, 8.476, 14.394], [0.808, 2.934, 19.382], [10.467, 2.32, 17.07], [5.815, 2.66, 20.898], [7.735, 4.429, 17.582], [1.655, 10.217, 14.723], [1.216, 9.69, 12.385], [1.996, 0.664, 16.888], [5.942, 4.622, 14.612], [7.58, 9.27, 18.647], [7.59, 0.22, 14.347], [3.673, 5.856, 14.896], [5.922, 4.881, 19.922], [5.946, 7.548, 17.959], [8.086, 2.412, 15.815], [6.619, 0.804, 17.922], [4.628, 7.713, 16.001], [2.602, 8.488, 17.494], [8.357, 7.496, 16.641], [5.96, 2.198, 14.421], [9.923, 1.884, 11.011], [8.385, 2.477, 18.934], [9.308, 10.034, 12.586], [4.032, 6.96, 11.053]]}, "structure_after_r2SCAN": {"cell_angstrom": [10.5, 10.5, 30.0], "elements": "O O O O Si O O Si Si Si O O Si O O O O Si Si O O O O O Si Si O Si O O O O O Si Si Si O Si Si Si Si O O O O O O Si O O O O O O O O O O Si Si Si O O Si O O Si O O O Si O O O O O Hf O O Hf O O O O Hf O O O O O O O Hf O Hf O Hf O O Hf O O Hf Hf Hf Hf O Hf Hf O O Hf O O Hf O O O O O O Hf Hf O Hf O O O O O Hf Hf Hf O O Hf O Hf O O Hf O O O Sr O Sr Sr Sr Sr O O O O O Sr O Sr O Sr O Sr O Sr O O Sr Sr", "tags": "101101000001100010010001011001010111111110001101100101011110111010010001211112222122122111112211122211121112211212122121211121121212222212211222111111111111111111111111", "positions_angstrom": [[2.642, 8.015, 9.021], [8.428, 9.501, 7.161], [1.227, 2.689, 9.338], [2.524, 5.883, 12.904], [6.46, 1.243, 5.684], [8.699, 7.799, 13.414], [7.334, 5.438, 5.401], [0.918, 10.482, 6.199], [5.293, 10.36, 7.929], [8.407, 6.592, 5.86], [3.147, 2.494, 5.768], [10.044, 5.723, 14.542], [6.896, 9.815, 10.244], [2.041, 4.934, 5.738], [6.105, 4.55, 7.651], [6.341, 0.931, 7.277], [5.576, 10.42, 9.508], [0.314, 2.493, 8.011], [7.405, 8.448, 7.856], [1.676, 10.379, 9.84], [0.814, 1.424, 6.921], [8.409, 8.034, 5.029], [5.873, 8.886, 7.468], [4.782, 5.338, 9.697], [0.693, 5.272, 6.605], [2.219, 0.008, 11.396], [5.694, 1.544, 11.885], [3.574, 0.929, 5.813], [9.287, 2.164, 8.404], [5.143, 2.776, 9.59], [3.861, 0.274, 7.288], [10.478, 0.755, 14.742], [2.281, 0.068, 5.301], [1.398, 9.118, 8.913], [5.112, 0.065, 12.285], [1.313, 5.5, 11.955], [8.056, 5.269, 12.871], [1.445, 6.851, 9.236], [8.75, 1.826, 9.934], [9.259, 6.311, 13.248], [9.08, 0.704, 15.554], [7.872, 6.982, 7.352], [10.147, 10.115, 5.25], [5.003, 0.852, 5.014], [6.357, 9.543, 11.756], [0.318, 8.03, 9.529], [0.218, 3.897, 7.27], [6.041, 2.853, 10.943], [2.083, 1.612, 11.641], [9.927, 5.966, 5.834], [1.153, 6.205, 7.833], [4.906, 10.4, 13.838], [7.592, 0.254, 5.024], [9.394, -0.128, 16.961], [3.555, 4.084, 7.778], [7.587, 2.805, 10.417], [5.654, 6.496, 13.066], [5.901, 4.087, 11.941], [0.978, 2.567, 10.944], [6.264, 4.364, 6.019], [6.463, 5.092, 13.14], [8.181, 0.307, 10.224], [1.84, 5.89, 10.421], [4.898, 4.13, 8.692], [10.399, 6.268, 12.067], [6.743, 2.852, 5.57], [3.355, 4.049, 6.152], [0.984, 3.909, 11.791], [0.94, 9.397, 7.403], [4.732, 4.597, 5.464], [8.635, 9.6, 5.552], [7.419, 8.492, 9.487], [5.226, 9.148, 23.451], [10.457, 8.895, 20.039], [5.509, 1.527, 16.799], [10.638, 4.522, 17.424], [10.56, 6.592, 20.264], [7.994, 0.402, 25.211], [2.697, 9.146, 23.245], [1.454, 2.148, 24.833], [7.994, 7.404, 25.222], [8.756, 5.933, 19.57], [7.994, 3.897, 25.217], [5.551, 3.902, 25.259], [10.715, 6.308, 16.276], [5.551, 7.396, 25.262], [5.23, 2.15, 23.446], [9.164, 7.343, 21.676], [9.219, 0.42, 21.606], [4.336, 1.86, 19.573], [3.743, 3.871, 21.574], [3.799, 10.098, 11.439], [6.699, 2.149, 24.84], [10.473, 9.148, 23.454], [4.983, 9.158, 20.667], [0.722, 7.022, 18.437], [10.172, 2.117, 20.851], [5.552, 0.401, 25.262], [7.946, 5.657, 23.262], [6.698, 9.148, 24.843], [0.75, 8.31, 16.211], [4.198, 7.398, 21.622], [9.917, 8.631, 17.873], [1.449, 5.649, 24.836], [2.936, 2.014, 21.023], [1.586, 9.283, 21.311], [1.328, 5.045, 20.203], [4.111, 7.399, 23.731], [6.694, 5.65, 24.843], [1.53, 7.24, 21.5], [5.259, 9.135, 18.746], [9.358, 7.4, 23.744], [2.226, 5.944, 16.54], [7.944, 9.15, 23.258], [7.551, 5.851, 21.156], [5.228, 5.651, 23.443], [10.807, 3.902, 25.264], [9.356, 3.794, 21.605], [2.748, 7.402, 25.209], [2.867, 3.265, 17.246], [10.474, 5.652, 23.45], [3.049, 5.813, 21.082], [8.311, 9.173, 20.936], [4.127, 0.409, 21.672], [4.114, 3.9, 23.728], [3.539, 5.916, 19.12], [6.682, -0.137, 20.728], [2.701, 2.151, 23.245], [6.686, 7.652, 20.811], [2.748, 3.896, 25.202], [2.055, 4.818, 18.211], [4.116, 0.399, 23.728], [9.362, 3.901, 23.742], [10.808, 0.4, 25.262], [10.477, 2.152, 23.45], [1.453, 9.146, 24.835], [2.951, 9.23, 19.999], [9.365, 0.4, 23.74], [2.748, 0.397, 25.199], [1.307, 0.774, 21.446], [3.826, 1.607, 17.696], [2.698, 5.655, 23.249], [10.805, 7.397, 25.266], [7.95, 2.155, 23.256], [6.514, 8.407, 14.483], [1.432, 2.525, 19.685], [10.99, 1.963, 17.368], [6.443, 2.244, 21.218], [8.325, 4.036, 18.108], [1.969, 9.927, 14.877], [1.4, 9.658, 12.441], [2.498, 0.303, 17.079], [6.097, 4.361, 14.531], [8.19, 8.941, 18.914], [7.943, 0.02, 14.617], [4.024, 5.662, 14.97], [6.63, 4.462, 20.208], [6.565, 7.223, 18.14], [8.531, 2.116, 16.157], [7.17, 0.465, 18.215], [5.104, 7.436, 16.184], [3.174, 8.163, 17.724], [8.93, 7.143, 16.972], [6.384, 1.992, 14.699], [9.987, 1.855, 11.011], [9.049, 2.031, 19.247], [9.504, 9.922, 12.722], [4.187, 6.871, 11.189]]}, "run_times": ["melt and quench of 2 cells with the learned potential PET-MAD, 64 runs (168 atoms): 3,206 to 5,577 s each on 4 vCPUs (AMD EPYC, Intel Xeon).", "r²SCAN relaxation, 128 runs (168 atoms): 98 to 1,326 s each on 16 vCPUs (AMD EPYC, Intel Xeon).", "HSE06 single point, 4 runs (168 atoms): 426 to 1,154 s each on 16 vCPUs (AMD EPYC, Intel Xeon)."]}